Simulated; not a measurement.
{"formula": "Rb2CdCl4", "space_group": "I4/mmm", "property": "point defect", "of": {"defect": "Li on Cd's site"}, "method": {"name": "DD-RSH-CAM supercell at one k-point, with the atoms held where r²SCAN+rVV10 left them after a search in PBEsol, and corrected for its size", "program": "VASP 6.6.1, with our DFT code for the band gap and the permittivities, and pydefect 0.10.1 for the correction", "known_error": "Four deep acceptors' levels were 0.4 to 1.2 eV deeper than measured."}, "notes": ["Charges from +1 to −1 were calculated, in a supercell of 56 atoms whose images lie 10.3 Å apart. There, at one mean-value k-point, away from Γ, VASP relaxed nine defect structures with PBEsol, and then, with r²SCAN+rVV10, the best at each charge that the defect held. A relaxation stops, often at its first step in the second functional, once it is predicted to gain under 4 meV more in the first or 8 meV in the second, and that gain is counted. One that runs out of steps may have up to 50 meV left. The size correction (after Kumagai and Oba) uses a static permittivity of 5.1 to 11.2 by axis.", "VASP then ran DD-RSH-CAM on four of the defect's structures and on the perfect cell, with the atoms held. Those are the states that were stable in r²SCAN or might become so, and the hybrid hasn't tested any other charge. The valence-band top is the perfect cell's highest level, moved by r²SCAN's step from its k-point to the true top, and the gap of 7.0 eV is DD-RSH-CAM's by our DFT code. DD-RSH-CAM's share of exact exchange falls from 100% at short range to 37% at long range, which is the inverse of the crystal's electronic permittivity, and is half way between at 0.4 Å.", "This Li has no valence electron left to give once the defect's charge is −1, so at +1 the further holes are on the host's atoms. Only the nearest neighbours are listed, so longer bonds may be left out.", "The remaining notes are on the crystal's structure and ground state.", "The gap of a halide in r²SCAN+rVV10 is typically 25 to 35% too narrow, by our tests."], "caution": "Some of these results are doubtful; see the notes after them.", "structure": {"cell": {"a": 5.17, "c": 16.116}, "sites": [["Rb", "4e", 0, 0, 0.3605], ["Cd", "2a", 0, 0, 0], ["Cl", "4c", 0, 0.5, 0], ["Cl", "4e", 0, 0, 0.1613]], "relaxed_in": "r²SCAN+rVV10", "starting_structure": "a calculated one from the Materials Project"}, "values": {"host_band_gap_eV": 6.98, "stable_charges": [1, 0, -1], "further_charges_may_be_stable": true, "transition_levels": [{"charges": "+1/0", "above_valence_band_eV": 1.81, "below_conduction_band_eV": 5.17}, {"charges": "0/-1", "above_valence_band_eV": 2.08, "below_conduction_band_eV": 4.91}]}, "ground_state": {"method": "r²SCAN+rVV10", "program": "our DFT code", "energy_above_hull_meV_per_atom": 16, "magnetic_order": "none"}, "notes_on_the_results": {"notes": ["As the Fermi level rises through the gap, the defect's charge goes from +1 to 0, then −1. (+1/0) lies 1.81 eV above the valence-band top and 5.17 eV below the conduction-band bottom. (0/−1) lies 2.08 eV above the valence-band top and 4.91 eV below the conduction-band bottom.", "Counting from the valence-band top, the study from r²SCAN+rVV10's energies, in HSE06's gap of 4.6 eV, has (0/−1) at 1.72 eV. That puts (0/−1) 2.86 eV below HSE06's conduction-band bottom. That study's energy at a charge of 0 isn't plain r²SCAN's, whose self-interaction tends to spread a carrier. The trapped hole's energy is taken from its orbital, as calculated in the same structure without that carrier.", "At a charge of −1, it has 6 Cl at 2.57 to 2.61 Å, where Cd had 6 Cl at 2.59 Å. At a charge of 0, with one unpaired electron and 97% of the atoms' spin on two Cl, it has 6 Cl at 2.37 to 2.85 Å, where Cd had 6 Cl at 2.59 Å, and lies 0.3 Å off the site, and one Cl atom has moved 0.8 Å off its site. At a charge of +1, it has 6 Cl at 2.29 to 2.71 Å, where Cd had 6 Cl at 2.59 Å, and lies 0.4 Å off the site, and 2 Cl atoms have moved 0.9 Å off their sites, and two Cl have formed a bond of 1.98 Å.", "At a charge of +1, DD-RSH-CAM leaves a force of 1.0 eV/Å, net of any in the perfect cell, on an atom, so that state might gain up to some tenths of an eV by relaxing. With self-interaction taken out, the study in r²SCAN traps a hole 1.72 eV from the valence-band top, at a charge of 0. Methods can differ by half an eV or more on such a carrier, even on one structure.", "No starting structure put a second hole into the first one's distortion, so a state with two may lie lower than any here, which would deepen its level or add one.", "In the study in r²SCAN, the last hole at a charge of +1 is bound hardly more deeply, if at all, than one that traps itself in the perfect crystal, which gains 0.88 eV with its self-interaction avoided. So it may belong or pass to the host, and that charge may not be stable.", "The remaining notes are on the crystal's structure and ground state.", "Learned potentials relaxed some other structures of this formula and put them higher, and DFT didn't calculate them, so one may still be lower."]}, "run_times": {"this_property": ["Our DFT code, r²SCAN DFPT permittivity and Born charges with their ground state (7 atoms, 75 k-points, further k-points of its own for the field's response): 25 s on 4 vCPUs (AMD EPYC).", "Our DFT code, RPA@r²SCAN dielectric matrix at one q-point with its ground state (7 atoms, 9 k-points, 899 empty bands, 150 eV screening cutoff): 28 s on 16 vCPUs (Intel Xeon).", "Our DFT code, DD-RSH-CAM single point (7 atoms, 32 k-points): 12 s on 16 vCPUs (AMD EPYC).", "Our DFT code, DD-RSH-CAM's screened stand-in single point with band energies (7 atoms, 32 k-points, bands at 2 k-points): 20 s on 16 vCPUs (AMD EPYC).", "Our DFT code, r²SCAN single point, 2 runs (7 atoms): 6 s (75 k-points) and 11 s (200 k-points) on 4 vCPUs (AMD EPYC).", "Our DFT code, r²SCAN single point with band energies, 2 runs (7 atoms, 75 k-points): 8 s (bands at 14 k-points) and 11 s (bands at 50 k-points) on 4 vCPUs (AMD EPYC).", "Our DFT code, HSE06 single point with band energies (7 atoms, 32 k-points, bands at 2 k-points): 21 s on 16 vCPUs (AMD EPYC).", "Our DFT code, r²SCAN single point with band energies (7 atoms, 147 k-points, bands at 4 k-points): 11 s on 4 vCPUs (AMD EPYC).", "Our DFT code, r²SCAN DFPT Γ-point phonons, permittivity and Born charges with their ground state (7 atoms, 75 k-points, further k-points of its own for the field's response): 26 s on 16 vCPUs (AMD EPYC).", "pydefect, finite-size charge corrections, 15 runs: 2 to 3 s each on 4 vCPUs (AMD EPYC), summing to 35 s.", "Its runs, timed or not, include those on the perfect crystal, and the semilocal search for the defect's structures."]}}